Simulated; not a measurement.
{"formula": "YTiAs", "space_group": "I4/mmm", "property": "relaxed structure and formation energy", "method": {"name": "r²SCAN", "program": "dft", "known_error": "On compounds other than oxides and halides in our tests, it missed measured formation enthalpies by 0.06 eV per atom and volumes by 1.6% on average. Its competing phases and elements may have used any of our builds. Put on one zero, their energies agreed within 0.13 meV per atom in nine of ten, but about one magnetic run in fifty ended in another state."}, "notes": ["A learned potential took the relaxation's first steps, and DFT finished it. No distortion of lower symmetry was looked for, except any that an order of spins or orbitals brings, so the crystal may be unstable against one.", "The hull is built from a list of measured and predicted phases of these elements, in the same method. Most of those were relaxed by a learned potential and then loosely by DFT, which in a few left the potential's cell as it was.", "In our tests the cohesive energies of 22 transition metals missed by 0.4 eV per atom on average, and a compound carries its elements' errors in proportion.", "The states at the Fermi level are averaged over about 0.1 eV.", "The formation energy is relative to hcp Y (ferromagnetic in r²SCAN, unlike the real metal; the moments lower that metal by about 40 meV per Y atom), ω-Ti (lower in r²SCAN than its usual form) and black As (not its usual form).", "Our list of phases has no other structure of this formula, so none was compared.", "r²SCAN can give a metal moments that are too large, or that the real one lacks, and can choose the wrong order."], "caution": "Some of these results are doubtful; see the notes after them.", "values": {"formation_energy_eV_per_atom": -1.122, "energy_above_hull_meV_per_atom": 88, "cohesive_energy_eV_per_atom": 5.01, "band_gap_eV": 0.0, "states_at_fermi_level_per_eV_per_atom": 0.6, "unenhanced_sommerfeld_coefficient_mJ_per_K2_per_mol_of_atoms": 1.42, "density_g_per_cm3": 5.74, "volume_Å3_per_atom": 20.43, "magnetic_order": "antiferromagnetic", "kind_of_order_is_decided_in_this_method": true, "net_moment_μB_per_formula_unit": 0.0, "dimensions_of_bonding": 3, "is_polar": false, "nearest_neighbours_Å": {"Ti–As": 2.77, "Y–As": 2.93}, "neighbours": {"Y": "5 As (4 at 2.93 and 1 at 3.06 Å), 4 Ti at 3.34 Å and 4 Y at 3.65 Å", "Ti": "4 As at 2.77 Å, 4 Ti at 2.83 Å and 4 Y at 3.34 Å", "As": "4 Ti at 2.77 Å and 5 Y (4 at 2.93 and 1 at 3.06 Å)"}, "lowest_mixture_of_other_formulas": [{"formula": "YAs", "space_group": "Fm-3m", "share_of_atoms": 0.667, "formation_energy_eV_per_atom": -1.816, "structure_is_from": "the Materials Project"}, {"formula": "Ti", "share_of_atoms": 0.333}], "energy_above_that_mixture_meV_per_atom": 88}, "structure": {"cell": {"a": 4.007, "c": 15.267}, "sites": [["Y", "4e", 0, 0, 0.1746], ["Ti", "4c", 0, 0.5, 0], ["As", "4e", 0, 0, 0.375]], "relaxed_in": "r²SCAN", "before_relaxation": {"source": "a calculated one from the Alexandria database", "space_group": "I4/mmm", "cell": {"a": 3.973, "c": 15.447}, "sites": [["Y", "4e", 0, 0, 0.1756], ["Ti", "4c", 0, 0.5, 0], ["As", "4e", 0, 0, 0.3768]]}}, "notes_on_the_results": {"notes": ["Through its 5 As, Y shares edges with 8 Y and 4 Ti, and corners with 4 Y (Y–As–Y 150°) and 12 Ti. Through its 4 As, Ti shares edges with 4 Y and 6 Ti, and corners with 12 Y.", "In its magnetic order, a distortion strains the crystal by up to 0.3%, which is averaged out in the structure that is given."]}, "run_times": {"relaxation_and_ground_state": ["The learned potential PET-MAD, first guess at the structure, which DFT may not use (6 atoms): 9 s on 4 vCPUs (Intel Xeon).", "r²SCAN single point, 7 runs: from 10 s (6 atoms, 400 k-points, light settings) to 44 s (6 atoms, 800 k-points, spin-polarised) on 4 vCPUs (Intel Xeon), summing to 2.8 min.", "r²SCAN single point, 9 runs (spin-polarised): from 6 s (12 atoms, 200 k-points, light settings) to 3.8 min (24 atoms, 200 k-points) on 16 vCPUs, summing to 7.7 min.", "r²SCAN relaxation, 4 runs (spin-polarised): from 10 s (12 atoms, 160 k-points, 4 steps) to 3.3 min (24 atoms, 100 k-points, 5 steps) on 16 vCPUs, summing to 4.7 min.", "r²SCAN single point, 2 runs (spin-polarised, light settings): 1.9 min (12 atoms, 196 k-points) and 2.7 min (6 atoms, 400 k-points) on 4 vCPUs (Intel Xeon).", "r²SCAN single point with band energies (12 atoms, 400 k-points, bands at 168 k-points, spin-polarised): 27 s on 16 vCPUs (AMD EPYC).", "Together these used 3.9 vCPU-hours."]}}